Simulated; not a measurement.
{"material": "amorphous SiO₂/largely crystalline HfO₂ with an oxide layer of 75% Li and 25% Ca", "family": "dipole layers between amorphous silica and largely crystalline hafnia", "design": {"dopant": "Li", "codopant": "Ca", "share": 25}, "added_cations_1e14_per_cm2": {"Ca": 1.81, "Li": 5.44}, "method": "Learned potentials made this structure. NEP89 quenched the two films, and PET-MAD relaxed them, and then, with every mass set to 25 u, melted the middle of the stack at 5000 K, held it at 3200 K for 4.5 ps, cooled it to 1400 K in 9 ps and then to 100 K, and relaxed it. r²SCAN in our DFT code at 500 eV (PAW, Γ point, dipole correction) then relaxed it for up to 12 steps, towards 0.12 eV/Å. Atoms tagged 0 stayed where the potentials put them, and those tagged 2 moved as one body. The undoped stacks' and crystalline oxides' values were calculated beforehand in our DFT code, with the same PAW files. A threshold shift is the vacuum step of a blank, which is the same stack with a layer of HfO₂, less this stack's.", "check_against_measurements": {"summary": "This method missed its check against measured shifts twice. At first, against the stack with no layer, only three of La, Al, Y, Mg and Sc had the right sign, where four were asked. The blank was brought in after that, and Ti, Ta, Sr and three lanthanides were tried, the last with Y standing in for them in the melt. Differences between layers were then 0.32 V off (root mean square), where 0.25 was allowed and predicting no change gives 0.44. Against the blank, ten of the 11 shifts were too negative, and two of the three measured as positive weren't reproduced. The most negative shift was about twice the largest reported for it, and for the four new elements with negative measured shifts, differences were no better than predicting none. So the check supports a large change's direction, and not its size. Most measured doses are unknown, and two values are inferred from abstracts. The other elements, and the gap, thickness and energy, are unchecked.", "properties": {"threshold shift": {"bar": "missed, with differences between layers 0.32 V off, where 0.25 was allowed and predicting no change gives 0.44, and two of three measured positive shifts not reproduced", "least_change_taken_as_resolved": "0.75 V"}}}, "limits": "There is no silicon channel, gate metal or fixed charge, and the layer was put at the interface by hand. The potentials have no explicit long-range electrostatics. PET-MAD's energies favour large dipoles more than r²SCAN's do, so it probably exaggerates differences between layers. The slab's free faces can set its gap. The melt's height is fixed by an assumed volume for each oxide, which the added thickness mostly repeats.", "zero_of_the_shifts": "The blank only adds HfO₂ to HfO₂, which should shift nothing, yet its vacuum step lies 0.26 ± 0.05 V from that of the stack with no layer, for an unknown cause. So the zero of these shifts is unsure by about that much, and those from the blank were mostly more negative than the measured ones.", "cells": 127, "threshold_shift_V": {"mean": -0.872, "standard_error": 0.086}, "added_thickness_angstrom": {"mean": 1.217, "standard_error": 0.021}, "slab_gap_r2SCAN_plus_HSE06_opening_eV": {"mean": 4.848, "standard_error": 0.056}, "energy_per_cation_from_crystalline_oxide_eV": {"mean": -0.686, "standard_error": 0.031}, "single_cells_shifts_V": [-0.94, -0.56, -1.99, -1.24, 0.35, 0.45, 0.74, -0.63, -2.16, -1.89, -0.74, -2.11, -2.02, -0.66, -1.98, -0.22, -1.16, -1.45, -0.67, -1.9, -0.95, -1.48, -0.24, -1.81, -1.0, -0.91, -0.08, -0.62, -0.11, -0.76, -0.73, -2.43, -2.29, -0.54, -0.21, -3.52, -0.13, -1.47, -0.34, -0.77, -0.28, 1.38, -1.24, -0.57, 0.06, -3.01, 1.04, 0.12, -1.57, -0.26, -0.55, -1.07, 1.08, -0.78, 0.78, -1.3, -0.44, -0.48, -0.16, -2.93, -0.9, -0.32, -1.17, -1.59, -1.16, -1.17, 0.16, -1.27, -0.85, -0.51, -1.08, 1.61, -0.09, -0.15, -1.24, -1.47, -1.98, -0.33, -0.7, -0.25, -1.22, 0.09, -4.22, -1.09, -1.18, 0.57, -1.01, -2.45, -1.24, -0.62, -1.82, 0.07, -0.5, -1.4, 0.63, -0.24, -1.48, -1.99, 0.19, -0.95, -2.13, -1.6, -2.13, -1.23, -1.33, -0.6, -1.41, -0.03, -1.6, -0.67, -1.76, 0.07, -1.1, -0.4, -0.78, -1.97, -1.21, -1.04, -0.6, 0.21, -1.69, -0.18, -0.8, 0.01, -0.93, 1.68, -1.9], "report": "Means over 127 cells, each ± its standard error. Learned potentials melted, quenched and relaxed them, and r²SCAN relaxed their middles further.\nLeft out: 1 because an atom of the melt reached an outer face.\nThreshold shift from the blank: −0.87 ± 0.09 V. Single cells scatter by 0.97 V, with quartiles of −1.46, −0.85 and −0.25 V.\nThat is a dipole of −0.32 ± 0.03 D for each added cation, counted positive where the hafnia's side is positive.\nFrom the stack with no layer, the shift would be −0.61 ± 0.09 V. The check against measurements didn't settle which zero is better.\nFormal ionic charges on the same atoms, with no electronic screening, would give −0.84 ± 0.29 V from the blank.\nIn 4 of the cells, HSE06 at fixed atoms moves the shift by −0.01 ± 0.01 V. That isn't included.\nNo measured shift was compared for Ca.\nNo measured shift was compared for Li.\nCa: effective coordination number 4.7, with Ca–O bonds of 2.34 Å. Of its oxygens, 58% also bind Si and 60% Hf. Its depths have a standard deviation of 1.6 Å.\nLi: effective coordination number 3.0, with Li–O bonds of 1.95 Å. Of its oxygens, 63% also bind Si and 54% Hf. Its depths have a standard deviation of 2.5 Å.\nAgainst the stack with no layer, Si–O–Si bridges change by −2.2 ± 0.2 a cell, and oxygens on just one Si by +4.5 ± 0.4. Against the blank, whose HfO₂ itself opens about two bridges, they change by −0.1 ± 0.2 and +0.4 ± 0.3.\nThickness added to the stack with no layer: +1.22 ± 0.02 Å. The melt was held 1.20 Å taller, by an assumed 16.5 Å³ for each added cation with its oxygen, so this thickness mostly repeats an input.\nGap of the whole slab: 4.85 ± 0.06 eV, against 5.09 in the blank. It is r²SCAN's mean of 3.83 eV, plus the 1.02 eV that HSE06 adds in 4 of the cells.\nIn r²SCAN the highest filled state lies 94% on O, with 31% in the two unmelted outer layers. In r²SCAN the lowest empty state lies 50% on O, 38% on Hf, 9% on Si, with 68% in the two unmelted outer layers. A state's shares are as our DFT code divides it among the atoms, and another division would give other shares.\nEnergy to take in a cation from CaO (space group 225, relaxed in r²SCAN in VASP) and Li₂O (space group 225, relaxed in r²SCAN in VASP): −0.69 ± 0.03 eV. It includes what the fast quench leaves in the glass.\nr²SCAN's root mean square force on the melted atoms was 0.23 eV/Å before it relaxed them. The largest force left in a cell has a median of 0.10 eV/Å, and is at most 1.38.", "run_times": ["melt and quench of 2 cells with the learned potential PET-MAD, 64 runs (157 atoms): 1,968 to 5,883 s each on 4 vCPUs (AMD EPYC, Intel Xeon).", "r²SCAN relaxation in our DFT code, 127 runs (157 atoms): 94 to 970 s each on 16 vCPUs (AMD EPYC, Intel Xeon).", "HSE06 single point in our DFT code, 4 runs (157 atoms): 369 to 795 s each on 16 vCPUs (AMD EPYC, Intel Xeon)."]}